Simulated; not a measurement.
{"formula": "SrCa7Mn5Ti3O24", "space_group": "Cm", "property": "effective masses", "method": {"name": "r²SCAN+U without spin–orbit coupling or phonons, as the bare bands' conductivity masses, averaged over each edge's carriers at 300 K", "program": "The DFT code and BoltzTraP2 26.3.1", "known_error": "We have no test on magnets, whose masses depend strongly on the functional and the U."}, "notes": ["A carrier's mass is the harmonic mean over directions.", "The distance to the next band is the least at one k-point, among the states within 0.1 eV of the edge.", "A density-of-states mass is that of one band with both spins which would hold as many carriers.", "The moments are held in their order, which a real crystal may have lost at 300 K. Another order, even of nearly the same energy, can halve or double a heavy mass.", "Values are capped at 50 mₑ. A heavier mass is only rough, and the interpolation's noise can make it far too light.", "The calculated cell is nearly 2 copies of a smaller one. That folds the bands, so the next band can be the same one, brought from another wavevector.", "These masses can depend strongly on the U, and with the same U two codes differed by a quarter in one of our tests. Real carriers in such a crystal may hop as small polarons, which are left out.", "The remaining notes are on the crystal's structure and ground state.", "In our tests on oxides, the gap in r²SCAN with a U missed measured ones by 0.5 eV on average, and was about as often too wide as too narrow.", "r²SCAN+U can choose the wrong magnetic order, or give one to a crystal that really has none."], "caution": "Some of these results are doubtful; see the notes after them.", "values": {"electron_mass_mₑ": 0.69, "electron_masses_by_direction_mₑ": {"along c": 0.31, "along b": 1.8, "along a": 1.8}, "electron_density_of_states_mass_mₑ": 0.61, "effective_density_of_conduction_states_at_300_K_per_cm3": 1.2e+19, "distance_to_the_next_conduction_band_of_its_spin_eV": 0.16, "distance_to_the_conduction_bottom_of_the_other_spin_eV": 0.23, "hole_mass_mₑ": 1.8, "hole_masses_by_direction_mₑ": {"along b": 1.1, "along a": 1.3, "along c": "over 50"}, "hole_density_of_states_mass_mₑ": 2.2, "effective_density_of_valence_states_at_300_K_per_cm3": 8.2e+19, "distance_to_the_next_valence_band_of_its_spin_eV": 0.06, "distance_to_the_valence_top_of_the_other_spin_eV": 0.06}, "structure": {"cell": {"a": 10.748, "b": 10.671, "c": 7.506, "beta": 90.06}, "sites": [["Sr", "2a", -0.0007, 0, 0.0008], ["Ca", "2a", 0.0064, 0, 0.4929], ["Ca", "2a", 0.4984, 0, 1.0002], ["Ca", "2a", 0.5082, 0, 0.4922], ["Ca", "4b", 0.2495, 0.2543, 0.4922], ["Ca", "4b", 0.2564, 0.2515, 1.0002], ["Mn", "2a", 0.2543, 0, 0.2476], ["Mn", "2a", 0.7512, 0, 0.2473], ["Mn", "2a", 0.7515, 0, 0.7448], ["Mn", "4b", 0.0024, 0.2513, 0.2475], ["Ti", "2a", 0.254, 0, 0.7453], ["Ti", "4b", 0.0025, 0.2512, 0.745], ["O", "2a", 0.2225, 0, 0.0025], ["O", "2a", 0.2923, 0, 0.4914], ["O", "2a", 0.7149, 0, 0.9978], ["O", "2a", 0.7902, 0, 0.4952], ["O", "4b", 0.0389, 0.249, 0.0021], ["O", "4b", 0.1263, 0.376, 0.2881], ["O", "4b", 0.1275, 0.1252, 0.2913], ["O", "4b", 0.1271, 0.1251, 0.7065], ["O", "4b", 0.1285, 0.3777, 0.7073], ["O", "4b", 0.3728, 0.3717, 0.213], ["O", "4b", 0.3718, 0.3741, 0.7781], ["O", "4b", 0.3784, 0.1248, 0.2019], ["O", "4b", 0.3781, 0.1251, 0.7874], ["O", "4b", 0.4663, 0.2456, 0.4912]], "relaxed_in": "r²SCAN+U (U = 1.7 eV on Mn and 1.4 eV on Ti)", "starting_structure": "a calculated one from the Alexandria database"}, "ground_state": {"method": "r²SCAN+U", "program": "dft", "energy_above_hull_meV_per_atom": 22, "magnetic_order": "ferrimagnetic", "kind_of_order_is_decided_in_this_method": false}, "notes_on_the_results": {"notes": ["Holes: 1.12 mₑ along b, 1.30 along a and 360 along c, with a harmonic mean of 1.80. Their density-of-states mass, that of one band with both spins which would hold as many carriers as all their valleys do, is 2.20 mₑ. At the edge's own wavevector, the next band of its spin lies 0.11 eV lower. Among the states within 0.1 eV of the edge, that vertical distance falls to about 0.06 eV. The other spin's edge lies about 0.06 eV lower.", "The gap of these bands, 1.04 eV, is well under HSE06's, 1.96, but HSE06 can overstate the gaps of such compounds, so either may be the nearer.", "The remaining notes are on the crystal's structure and ground state.", "The magnetic order is undecided, since the lowest states are too close to rank with confidence.", "The gap depends on the order: in r²SCAN+U and on the same k-points, another state, with opposed spins and no net moment, has a gap that is 0.24 eV wider."]}, "run_times": {"this_property": ["r²SCAN+U single point with band energies, 8 runs (40 atoms, 96 k-points, spin-polarised): from 1.8 min (bands at 44 k-points) to 6.8 min (bands at 262 k-points) on 16 vCPUs (AMD EPYC), summing to 38 min.", "BoltzTraP2, band interpolation and Boltzmann transport (40 atoms, 19 bands, 801 irreducible k-points): 34 s on 4 vCPUs (Intel Xeon).", "Together these used 10 vCPU-hours."]}}